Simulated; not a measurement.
{"formula": "Sr3GaN3", "space_group": "P6_3/m", "property": "point defect", "of": {"defect": "Mg on Ga's site"}, "method": {"name": "HSE06 supercell at one k-point, with the atoms held where r²SCAN left them after a search in PBEsol, and corrected for its size", "program": "VASP 6.6.1, with our DFT code for the band gap and the permittivities, and pydefect 0.10.1 for the correction"}, "notes": ["Charges from +3 to −1 were calculated, in a supercell of 84 atoms whose images lie 10.8 Å apart. There, at one mean-value k-point, away from Γ, VASP relaxed 20 defect structures with PBEsol, and then, with r²SCAN, the best at each charge that the defect held. A relaxation stops, often at its first step in the second functional, once it is predicted to gain under 4 meV more in the first or 8 meV in the second, and that gain is counted. One that runs out of steps may have up to 50 meV left. The size correction (after Kumagai and Oba) uses a static permittivity of 13.7 to 14.3 by axis.", "VASP then ran HSE06 on six of the defect's structures and on the perfect cell, with the atoms held. Those are the states that were stable in r²SCAN or might become so, and the hybrid hasn't tested any other charge. The valence-band top is the perfect cell's highest level, moved by r²SCAN's step from its k-point to the true top, and the gap of 1.4 eV is HSE06's by our DFT code.", "Each charge's spin was chosen at a k-point that splits degenerate levels, and in PBEsol unless another came close there, so a higher one may be the true one. Only the nearest neighbours are listed, so longer bonds may be left out."], "caution": "Some of these results are doubtful; see the notes after them.", "structure": {"cell": {"a": 7.57, "c": 5.408}, "sites": [["Sr", "6h", 0.358, 0.0719, 0.25], ["Ga", "2c", "1/3", "2/3", 0.25], ["N", "6h", 0.0956, 0.693, 0.25]], "relaxed_in": "r²SCAN", "starting_structure": "a measured one from the Crystallography Open Database"}, "values": {"host_band_gap_eV": 1.42, "stable_charges": [3, 0, -1], "transition_levels": [{"charges": "+3/0", "above_valence_band_eV": 0.45, "below_conduction_band_eV": 0.98}, {"charges": "0/-1", "above_valence_band_eV": 0.56, "below_conduction_band_eV": 0.86}]}, "ground_state": {"method": "r²SCAN", "program": "our DFT code", "energy_above_hull_meV_per_atom": 0, "magnetic_order": "none"}, "notes_on_the_results": {"notes": ["As the Fermi level rises through the gap, the defect's charge goes from +3 to 0, then −1. (+3/0) lies 0.45 eV above the valence-band top and 0.98 eV below the conduction-band bottom. It takes more than one electron at once (negative U), and there the charge +2 lies 0.17 eV higher and +1 lies 0.70 eV higher. (0/−1) lies 0.56 eV above the valence-band top and 0.86 eV below the conduction-band bottom.", "Counting from the valence-band top, the study from r²SCAN's energies, in the same gap, has (+3/0) at 0.32 eV; (0/−1) at 0.66 eV.", "At a charge of −1, it has 3 N at 2.03 Å, where Ga had 3 N at 1.91 Å. At a charge of 0, with one unpaired electron and 63% of the atoms' spin on one N, it has 3 N at 2.01 to 2.05 Å, where Ga had 3 N at 1.91 Å. At a charge of +3, with two unpaired electrons and 87% of the atoms' spin on two N, it has 4 N at 1.89 to 2.16 Å, where Ga had 3 N at 1.91 Å, and lies 1.6 Å off the site, and one N atom has moved 1.9 Å off its site, and two N have formed a bond of 1.28 Å.", "At a charge of +2, HSE06 leaves a force of 1.1 eV/Å, net of any in the perfect cell, on an atom of a localised state that misses being stable by 0.17 eV, so that state might gain up to some tenths of an eV by relaxing.", "The remaining notes are on the crystal's structure and ground state.", "At its size, the gap in r²SCAN is typically 20 to 40% too narrow, by our tests, and can be under half the real one."], "on_the_method": {"known_error": "Only two deep acceptors' levels were checked, which were 0.06 and 0.13 eV deeper than measured."}}, "run_times": {"this_property": ["Our DFT code, r²SCAN single point (14 atoms, 45 k-points): 5 s on 4 vCPUs (Intel Xeon 6975P-C).", "Our DFT code, HSE06 single point with band energies (14 atoms, 80 k-points, bands at 1 k-point): 49 s on 16 vCPUs (AMD EPYC).", "Our DFT code, r²SCAN single point with band energies (14 atoms, 96 k-points, bands at 4 k-points): 10 s on 4 vCPUs (AMD EPYC).", "Our DFT code, r²SCAN DFPT Γ-point phonons, permittivity and Born charges with their ground state (14 atoms, 96 k-points, further k-points of its own for the field's response): 2.0 min on 4 vCPUs (AMD EPYC 9R45).", "pydefect, finite-size charge corrections, 30 runs: 2 to 5 s each on 4 vCPUs, summing to 76 s.", "Its runs, timed or not, include those on the perfect crystal, and the semilocal search for the defect's structures."]}}